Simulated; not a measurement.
{"formula": "KAtO3", "space_group": "R3m", "property": "electric field gradients and quadrupole couplings", "method": {"name": "r²SCAN", "program": "dft", "known_error": "In our tests on 74 crystals, 83 quadrupole couplings of various elements lay typically 10% from the measured ones, and within 25% four times in five, though small ones can be far off."}, "notes": ["The gradients are for atoms at rest. Vzz is the tensor's principal value of largest size. A coupling is the size of eQVzz/h, for the isotope's tabulated quadrupole moment Q (Stone, IAEA, INDC(NDS)-0833, 2021).", "Spin–orbit coupling is left out, which can move the gradients at and beside At. In our tests it moved some heavy elements' by next to nothing, and Bi's in Bi₂Se₃ by over half.", "We haven't compared a gradient at At with measurement, so the known error doesn't cover it.", "The remaining notes are on the crystal's structure and ground state.", "Nearly all the compounds of At from which the hull is built are copies of like elements' compounds, so a missing competing phase is likelier than usual.", "Spin–orbit coupling, left out unless a result names it, is strong in At. In our r²SCAN tests it raised four astatides' formation energies by 0.2 eV per At atom, lowered KAtF₄'s by as much, and narrowed the astatides' gaps by up to 0.9 eV.", "The gap in r²SCAN is typically 20 to 30% too narrow, by our tests.", "With spin–orbit coupling a gap in r²SCAN is usually too narrow, so it needn't be nearer the real one than the gap without."], "structure": {"cell": {"a": 6.185, "c": 7.608}, "sites": [["K", "3a", 0, 0, 0], ["At", "3a", 0, 0, 0.4951], ["O", "9b", 0.1563, 0.8437, 0.3591]], "relaxed_in": "r²SCAN", "starting_structure": "a guess, made by putting other elements into another crystal's structure, with its cell estimated from like compounds, by learned potentials and a fit to DFT's volumes"}, "values": {"sites": {"K": {"Vzz_1e21_V_per_m2": 0.094, "asymmetry": 0.0, "Vzz_axis": "along c", "isotope": "39K", "quadrupole_coupling_size_MHz": 0.136, "highest_NQR_line_MHz": 0.068}, "At": {"Vzz_1e21_V_per_m2": -52.0, "asymmetry": 0.0}, "O": {"Vzz_1e21_V_per_m2": 12.9, "asymmetry": 0.02, "isotope": "17O", "quadrupole_coupling_size_MHz": 7.99, "highest_NQR_line_MHz": 2.4}}}, "ground_state": {"method": "r²SCAN", "program": "dft", "energy_above_hull_meV_per_atom": 0, "magnetic_order": "none"}, "run_times": {"this_property": ["r²SCAN single point with electric field gradients (5 atoms, 500 k-points): 11 s on 4 vCPUs (Intel Xeon)."]}}